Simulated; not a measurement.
{"formula": "Na3Sr2PaS6", "space_group": "C2/m", "property": "orbital make-up of the electronic states", "method": {"name": "r²SCAN+rVV10, with Löwdin's projections of the states", "program": "our DFT code", "known_error": "In our tests on 61 crystals, our DFT code and VASP agreed within 0.05 eV on a centre and 1 point on a share nine times in ten, but another choice of orbitals often changes a share by 10 to 60% of itself, and typically moves a centre by 0.1 eV, or by 0.3 for an early metal's d and 0.7 for a metal's p."}, "notes": ["Our DFT code projects the states on free atoms' orbitals, made orthogonal by Löwdin's method, and our own script averages over energy, so counts and shares are approximate.", "A shell's centre is the mean energy of the middle 80% of its filled states, over all its element's atoms, and its marks are the means around their 10% and 90% points. Its count includes its share of the bonds, so a formally empty shell has one too.", "Energies are from the valence-band top, and states are counted down to −12 eV, or −17 for Pa 6d and S 3p. A shell may have gaps between its marks, so its centre is a mean and needn't be a level. Weight in a distant band can pull a mark far out, and the centre too.", "In reality the 5f states of Pa are much changed by spin–orbit coupling and by correlation, which are left out, so their figures are only a rough guide.", "The shares of the highest filled and the lowest empty state are means over any states that are degenerate with them. Those within 0.3 eV can differ, since a flatter band nearby can outweigh that state.", "The rest of the states lies in shells that aren't named, such as most elements' outer s, or in no orbital, as between the atoms. Most metals' empty p shells aren't projected on, so their neighbours' counts and shares take in part of that weight.", "The empty d shell of Sr is projected on for the shares, and not for the counts.", "The d shells of Sr and Pa are wide enough to take in part of the neighbours' states, so their weight in the filled states can be too high.", "The remaining notes are on the crystal's structure and ground state.", "Few compounds of Pa have been made, so a missing competing phase is likelier than usual.", "The gap in r²SCAN+rVV10 is typically 20 to 30% too narrow, by our tests.", "With spin–orbit coupling a gap in r²SCAN+rVV10 is usually too narrow, so it needn't be nearer the real one than the gap without."], "structure": {"cell": {"a": 7.204, "b": 12.478, "c": 6.96, "beta": 110.47}, "sites": [["Na", "2a", 0, 0, 0], ["Na", "4g", 0, 0.3328, 0], ["Sr", "4h", 0, 0.1669, 0.5], ["Pa", "2d", 0, 0.5, 0.5], ["S", "4i", 0.2753, 0, 0.7312], ["S", "8j", 0.2314, 0.3481, 0.7383]], "relaxed_in": "r²SCAN+rVV10", "starting_structure": "a calculated one from the Alexandria database"}, "values": {"filled_shells": {"Pa 6d": {"electrons_per_atom": 2.8, "centre_eV": null, "lower_mark_eV": null, "upper_mark_eV": -1.4}, "Pa 5f": {"electrons_per_atom": 1.7, "centre_eV": -0.74, "lower_mark_eV": -2.5, "upper_mark_eV": -0.4}, "S 3p": {"electrons_per_atom": 5.0, "centre_eV": -1.16, "lower_mark_eV": -2.3, "upper_mark_eV": -0.3}}, "shares_within_0.3_eV_of_the_valence_band_top_percent": {"S 3p": 92, "Pa 5f": 3, "Sr 4d": 2, "the rest": 2}, "shares_within_0.3_eV_of_the_conduction_band_bottom_percent": {"Pa 5f": 95, "Sr 4d": 2, "S 3p": 2, "the rest": 1}, "shares_of_the_highest_filled_state_percent": {"S 3p": 98, "the rest": 2}, "shares_of_the_lowest_empty_state_percent": {"Pa 5f": 95, "Sr 4d": 3, "the rest": 1}}, "ground_state": {"method": "r²SCAN+rVV10", "program": "our DFT code", "energy_above_hull_meV_per_atom": 0, "magnetic_order": "none"}, "notes_on_the_results": {"notes": ["Part of Pa 6d lies far down, among the s bands, which pull its lower mark down to −11.0 eV, and can pull its centre too, which comes out at −3.63 eV, so neither is given as a value."]}, "run_times": {"this_property": ["Our DFT code, r²SCAN+rVV10 single point with density of states, 2 runs (12 atoms, 100 k-points, 900-point k-mesh for the density of states): 25 to 31 s each on 16 vCPUs (AMD EPYC).", "Of these, the runs added for the analysis of the shells (methods run: r²SCAN+rVV10) used 8.3 vCPU-minutes.", "Of these, the runs added for the analysis of the band edges (methods run: r²SCAN+rVV10) used 6.7 vCPU-minutes.", "A calculation may also rest on runs that weren't added for it."]}}